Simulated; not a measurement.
{"formula": "Cs3As", "space_group": "P6_3cm", "property": "relaxed structure and ground state", "method": {"name": "LAK", "program": "VASP 6.6.1", "in_general": "The crystal is relaxed with density functional theory in VASP, a plane-wave PAW code, using LAK, a meta-GGA functional, with spin. DFT starts from a learned potential's guess (PET-MAD or PET-OMat) where that lies near the starting structure, and from the starting structure too where the guess goes far. A few collinear magnetic orders are tried wherever a moment survives, and the relaxation keeps the starting symmetry unless such an order lowers it. All this is at 0 K, for perfectly ordered crystals, without zero-point energy, spin–orbit coupling, a Hubbard U or long-range dispersion forces. VASP gives the energies, forces and stresses, and our own optimiser moves the atoms and the cell, with the stress corrected for the finite cutoff."}, "structure": {"cell": {"a": 10.939, "c": 11.344}, "sites": [["Cs", "2a", 0, 0, 0], ["Cs", "4b", "1/3", "2/3", 0.1368], ["Cs", "6c", 0.2925, 0, 0.2487], ["Cs", "6c", 0.3687, 0, 0.9183], ["As", "6c", 0.3275, 0, 0.5824]], "relaxed_in": "LAK", "starting_structure": "a measured one from the Crystallography Open Database", "before_relaxation": {"space_group": "P6_3cm", "cell": {"a": 10.783, "c": 11.147}, "sites": [["Cs", "2a", 0, 0, 0], ["Cs", "4b", "1/3", "2/3", 0.1258], ["Cs", "6c", 0.2957, 0, 0.2427], ["Cs", "6c", 0.3669, 0, 0.9112], ["As", "6c", 0.3284, 0, 0.5773]]}}, "values": {"volume_Å3_per_atom": 48.98, "density_g_per_cm3": 4.01, "formation_energy_eV_per_atom": -0.382, "band_gap_eV": 0.24, "least_direct_gap_eV": 0.29, "magnetic_order": "none"}, "measured": ["Measured at an unlisted temperature: a = 10.783 Å and c = 11.147 Å (Hirt and Deiseroth, Zeitschrift für Kristallographie - New Crystal Structures 218, 6, 2003; COD 8100296). The relaxed volume is 4.7% larger. In the measured cell, the relaxed fractional coordinates put every atom within 0.08 Å of its measured place."], "notes_on_the_results": {"notes": ["Relaxed Cs₃As: space group P6_3cm, 24 atoms in the primitive cell, 48.98 Å³ per atom, 4.01 g/cm³", "Neighbours: Cs1 has 3 As at 3.70 Å [CsAs₃, with angles of 114°]. Cs2 has 3 As at 3.73 Å [CsAs₃, with angles of 117°]. Cs3 has 4 As (1 at 3.80, 2 at 3.89 and 1 at 4.56 Å) and 8 Cs at 3.84 to 4.29 Å [CsAs₄ tetrahedron, uneven bonds, angles 97 to 121°]. Cs4 has 4 As (1 at 3.81, 1 at 3.84 and 2 at 4.26 Å) and 7 Cs at 3.84 to 4.26 Å [CsAs₄ tetrahedron, uneven bonds, angles 94 to 126°]. As has 11 Cs at 3.70 to 4.56 Å.", "Formation energy: −0.382 eV per atom, from bcc Cs (space group Im-3m) and grey As (space group R-3m).", "Magnetism: no moments survive from a start with parallel spins.", "Band gap (LAK): 0.24 eV, indirect, from M to Γ. The least direct gap is 0.29 eV, at Γ."]}, "run_times": {"this_calculation": ["VASP, LAK single point (24 atoms, 2×2×2 k-mesh, spin-polarised, light settings): 22 min on 4 vCPUs (Intel Xeon).", "The learned potential PET-OMat, finite-difference Hessian to precondition DFT's relaxation, 2 runs (24 atoms): 9 to 12 s each on 4 vCPUs (AMD EPYC).", "VASP, LAK relaxation, 2 runs (24 atoms): 16 min (3×3×3 k-mesh, 3 steps) and 25 min (18 k-points, 5 steps) on 16 vCPUs (AMD EPYC).", "VASP, LAK single point with band energies (24 atoms, 3×3×3 k-mesh, bands at 68 k-points): 49 min on 16 vCPUs (AMD EPYC).", "Together these used 26 vCPU-hours."]}}